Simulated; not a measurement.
{"step": "CH3C(CH)(CH3)NH2* + O* → CH3C(C)(CH3)NH2* + OH*", "face": "Ru(0001)", "about": "Part of a network of reactions for the thermal atomic layer deposition of Ru on itself. The slab was cut from the crystal at rev-vdW-DF2's lattice (a = 2.711, c = 4.276 Å), and is 6.4 Å thick, with its lowest 50% of atoms held. In rev-vdW-DF2's tests of this slab with Cl, CO and an adatom, a finer k-mesh than the energies' moved an energy of adsorption by up to 0.01 eV (0.5%), a wider cell (where the site was the same) by 0.01 eV (0.6%), and more held layers by 0.07 eV (3.3%), where the percentages are of those energies' mean size.", "method": "Plane-wave PAW DFT in our DFT code. rev-vdW-DF2 made the structures and vibrations, from starts that learned potentials proposed, and r²SCAN+rVV10, optB88-vdW and RPBE are single points on those structures. optB88-vdW is close kin to rev-vdW-DF2, so their agreement shows little, and RPBE has no dispersion, so it binds large fragments too weakly. A star marks what is adsorbed. Each fragment is alone in its cell on a clean face, where a film that grows is crowded and rough. Energies are electronic, with no zero-point energy unless they say so. The slab is Ru64, with its lowest 32 atoms held, in a cell of 1.02 nm² by 25 Å, with a dipole correction. Its k-mesh is 2×2 shifted for structures and 3×3 shifted for energies, which are extrapolated from a Gaussian smearing of 0.2 eV. Each energy had a search for lower electronic states. rev-vdW-DF2's also tested for a magnet, and the other methods have spin only where it found one. Wavenumbers are with the slab held still, so by the reduced mass the stretch of a bond to one of its atoms is too low, by up to about half where that atom is much the lighter. Reactants and products are each at their lowest found, and apart, from runs that aren't among those timed here. Atoms count as bonded within 1.22 times the sum of their covalent radii plus 0.1 Å, and hollows of different stacking aren't told apart.", "search": "The learned potential PET-MAD began 18 scans and 40 guesses with the bonds half made, and refined the lowest, which it also tried at 24 other places. Another learned potential climbed from 32 copies of the lowest tops. DFT tried 2 of the lowest paths, and a lower one may exist. Moves between sites and conformers are taken to be faster than the step. One calculator jumped between all these structures, which is the likely cause of any warning on its trajectory's energy.", "known_errors": ["Against 15 barriers of small molecules on Ru, Rh, Ir and NiAl, derived from measurements (three are those of functionals that match molecular beams, one of them RPBE), the mean absolute error was 0.41 eV (46% of the mean size) in rev-vdW-DF2, 0.50 (55%) in r²SCAN+rVV10, 0.35 (39%) in optB88-vdW and 0.16 (18%) in RPBE. On average rev-vdW-DF2 put the 7 from the gas 0.56 eV (77%) too low, the 5 splittings on the surface 0.29 eV (31%) too low and the 3 recombinations 0.28 eV (22%) too high. In rev-vdW-DF2, 29 differences between them of over 0.2 eV (0.87 on average) were 58% off, and 86% had the right sign. So rev-vdW-DF2 missed our pass mark (0.2 eV and 25%, with differences under 50% off and 85% right in sign). RPBE met it. Trends between faces are barely tested. No measured case had a halogen, a precursor or a large ligand, or was on Mo or a silicide.", "A random 162 steps were searched again on PET-MAD alone, about three times as hard and from another seed. In rev-vdW-DF2 its top was over 0.1 eV lower (about 14% of a typical barrier) in 24, and that much higher in 11. Only 10 of the lower ones were converged saddles that lead to the products, and those were at most 0.5 eV lower.", "As a test of the program alone, VASP made r²SCAN+rVV10 single points on the same structures for 1099 steps of smaller fragments without spin. Its barriers differed from our DFT code's by a mean 0.004 eV (0.6% of their mean size), and by at most 0.03."], "outcome": "The top is a saddle that was converged on DFT's forces, with a negative curvature along its mode. DFT relaxations from its two sides gave the structures before and after it. Those could stop at 0.05 eV/Å, so either may be a shelf and no true minimum.", "top_above_the_reactants_eV": {"rev-vdW-DF2": 1.39, "r²SCAN+rVV10": 1.48, "optB88-vdW": 1.45, "RPBE": 1.4, "range": "0.09 eV, 6% of their mean size (0.09 eV without RPBE)"}, "reaction_energy_eV": {"rev-vdW-DF2": 0.17, "r²SCAN+rVV10": 0.17, "optB88-vdW": 0.19, "RPBE": 0.15, "range": "0.04 eV, 24% of their mean size (0.02 eV without RPBE)", "signs": "agree"}, "rates": {"about": "By transition-state theory, at kT/h over the highest in free energy of the top and the two sides, with no tunnelling, diffusion or count of equivalent paths. Where two fragments meet, a constant is per site, and is to be multiplied by both coverages. The adsorbate's atoms vibrate harmonically on a rigid slab, with imaginary modes and those under 50 cm⁻¹ raised to that, which understates the entropy of what is loosely bound.", "°C": [200, 300, 400], "forward": {"rev-vdW-DF2_zero_point_change_to_the_top_eV": -0.13, "rev-vdW-DF2_prefactor_over_the_top_at_300_°C_per_s": "9.6e+12", "log10_rate_constant_per_s": {"rev-vdW-DF2": [-0.5, 1.9, 3.6], "r²SCAN+rVV10": [-1.5, 1.1, 2.9], "optB88-vdW": [-1.2, 1.4, 3.1], "RPBE": [-0.6, 1.9, 3.6], "range": [1.0, 0.8, 0.7], "range_without_RPBE": [1.0, 0.8, 0.7]}}, "backward": {"rev-vdW-DF2_zero_point_change_to_the_top_eV": -0.14, "rev-vdW-DF2_prefactor_over_the_top_at_300_°C_per_s": "4.6e+12", "log10_rate_constant_per_s": {"rev-vdW-DF2": [1.2, 3.2, 4.6], "r²SCAN+rVV10": [0.2, 2.4, 3.9], "optB88-vdW": [0.7, 2.8, 4.3], "RPBE": [0.9, 3.0, 4.4], "range": [1.0, 0.8, 0.7], "range_without_RPBE": [1.0, 0.8, 0.7]}}}, "in_rev-vdW-DF2": {"apart": {"CH3C(CH)(CH3)NH2*": "C to 3 Ru; N to 1 Ru", "O*": "O to 3 Ru", "CH3C(C)(CH3)NH2*": "C to 3 Ru; N to 1 Ru", "OH*": "O to 3 Ru"}, "along_the_path": {"before": {"eV_against_the_top_on_the_structures_mesh": -0.68, "parting_C1–H2_Å": 1.14, "forming_H2–O15_Å": 2.07, "bonded": "C to 3 Ru; H to 1 Ru; N to 1 Ru; O to 3 Ru"}, "top": {"eV_against_the_top_on_the_structures_mesh": 0.0, "parting_C1–H2_Å": 1.45, "forming_H2–O15_Å": 1.3, "bonded": "C to 3 Ru; H to 1 Ru; N to 1 Ru; O to 3 Ru"}, "after": {"eV_against_the_top_on_the_structures_mesh": -1.05, "parting_C1–H2_Å": 4.28, "forming_H2–O15_Å": 0.97, "bonded": "C to 3 Ru; N to 1 Ru; O to 3 Ru"}}, "at_the_top": {"bonds_to_the_slab_Å": {"C1–Ru(s)": [2.04, 2.09, 2.1], "H2–Ru(s)": [1.89], "N12–Ru(s)": [2.18], "O15–Ru(s)": [2.04, 2.13, 2.2]}, "own_bonds_Å": {"C1–C3": 1.54, "C3–C4": 1.53, "C3–C8": 1.53, "C3–N12": 1.51}, "bader_charge_e": -0.98, "bader_charges_e": {"C1": -0.62, "C3": 0.32, "C4": 0.01, "C8": 0.01, "N12": -0.97, "O15": -0.93}, "work_function_eV": {"clean": 5.3, "with_it": 4.15}, "d_band_centre_of_the_bonded_atoms_when_clean_eV": -1.46, "largest_move_of_a_slab_atom_Å": 0.18, "wavenumbers_cm-1": "1494i 56 87 122 223 235 255 270 278 290 364 387 397 438 520 544 558 596 705 779 885 917 940 961 972 1020 1143 1172 1248 1346 1366 1415 1418 1427 1441 1446 1545 2922 2925 2992 2993 3014 3020 3319 3409", "structure_Å": "C1 0.00 0.00 1.38; H2 0.67 -1.25 1.65; C3 -0.02 0.70 2.74; C4 1.24 0.44 3.55; H5 1.33 -0.63 3.80; H6 1.22 1.01 4.49; H7 2.14 0.72 2.97; C8 -1.28 0.37 3.54; H9 -1.30 -0.71 3.77; H10 -2.18 0.60 2.96; H11 -1.30 0.93 4.49; N12 -0.05 2.14 2.31; H13 -0.91 2.63 2.56; H14 0.75 2.69 2.64; O15 1.29 -2.37 1.43; Ru(s) 0.05 1.72 0.17; Ru(s) 1.47 -0.68 0.04; Ru(s) -1.39 -0.73 0.08; Ru(s) 2.77 -3.05 0.06; Ru(s) -0.01 -3.11 0.04"}}, "run_times": ["a search for a fragment's poses with the learned potential PET-MAD (78 atoms): 506 s on 16 vCPUs (AMD EPYC).", "a search for a step's saddles with the learned potential PET-MAD (79 atoms): 2,096 s on 16 vCPUs (AMD EPYC).", "rev-vdW-DF2 search for a saddle and its ends in our DFT code, with the learned potential PET-MAD choosing the steps (79 atoms): 820 s on 16 vCPUs (AMD EPYC).", "rev-vdW-DF2 relaxation of a slab in our DFT code (64 atoms): 29 s on 16 vCPUs (AMD EPYC).", "rev-vdW-DF2 single point on a slab in our DFT code, with a search for lower electronic states, 3 runs (64 to 79 atoms): 18 to 478 s each on 16 vCPUs (AMD EPYC).", "r²SCAN+rVV10 single point on a slab in our DFT code, with a search for lower electronic states, 2 runs (64 to 79 atoms): 115 to 291 s each on 16 vCPUs (AMD EPYC).", "optB88-vdW single point on a slab in our DFT code, with a search for lower electronic states, 2 runs (64 to 79 atoms): 35 to 94 s each on 16 vCPUs (AMD EPYC).", "RPBE single point on a slab in our DFT code, with a search for lower electronic states, 2 runs (64 to 79 atoms): 31 to 71 s each on 16 vCPUs (AMD EPYC).", "searches for saddles and their ends with a learned potential, and not DFT (79 atoms): 17 s on one shared H100.", "rev-vdW-DF2 force constants of an adsorbate by finite differences in our DFT code, 3 runs (79 atoms): 688 to 723 s each on 16 vCPUs (AMD EPYC)."]}